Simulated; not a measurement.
{"material": "amorphous B₁O₀.₆N₀.₆ on 4H-SiC", "family": "amorphous insulators on GaN and silicon carbide", "design": {"channel": "4H-SiC", "host": "B", "guest": null, "share": 0.4, "nitrogen": 0.5}, "what": "one periodic stack of amorphous B₁O₀.₆N₀.₆ and 4H-SiC(0001), with two interfaces", "formula": "B62C120H24N42O42Si120", "method": "Quenched from the melt with the learned potential PET-MAD, and partly relaxed in r²SCAN with the channel's inner planes held. The barriers use this stack's line-up, HSE06 edges for the channel, and dielectric-dependent PBE0 edges for the vibrating glass. The channel is two mirrored halves, whose backs are capped with hydrogen and face each other across a gap.", "check_against_measurements": {"summary": "Barriers for holes were compared with 18 photoemission values from three groups, mostly of simple oxides on GaN. A change of insulator within one group's values was 0.63 eV off, against 1.03 eV for predicting no change, but among the metal oxides alone it was hardly better than predicting no change. Barriers for electrons failed the same check (1.6 eV off, no better than no change), and oxynitrides, the interface's own dipole and the other properties are unchecked.", "properties": {"barrier for holes": {"bar": "missed, with an error in a change of 0.63 eV, where 0.5 was allowed and predicting no change gives 1.03", "least_change_taken_as_resolved": "0.65 eV"}}, "failed": {"barrier for electrons": "an error in a change of 1.63 eV, against a bar of 0.50 and 1.60 for predicting no change"}}, "known_limit": "Against 12 measured cases on GaN and SiC, ten of this method's conduction edges were within about 0.8 eV, as often high as low. MgO's was about 3 eV too low, and that of an oxide of Al and Ti 1.5 eV too high. So a change in the barrier for electrons between insulators was no better than predicting none.", "caveats": ["By our own rule, a cell is partly crystallised if its cations' strongest Bragg peak is over half a perfect crystal's. Glassy ones have 0.15 to 0.4 of it, and some lie between.", "The hybrid's gaps of these glasses can miss those of real films by about 2 eV either way. Silica's is 9.9 eV against a measured 8.9 (Afanas'ev and Stesmans, 2000), and MgO's barriers on GaN are 2.3 eV for holes and 0.1 for electrons, against a measured 1.2 and 2.8 (Supardan and colleagues, 2019)."], "quench_ps": 13.8, "partly_crystallised": false, "strongest_bragg_peak_of_the_cations": 0.136, "barriers_ev": {"electrons": 3.782, "holes": -0.02}, "r2scan_gap_at_one_k_point_ev": 0.548, "largest_force_left_ev_angstrom": 0.06, "structure_from_learned_potential": {"lattice_angstrom": [[9.228, 5.328, 0.0], [-9.228, 5.328, 0.0], [0.0, 0.0, 46.418]], "sites_fractional": [["Si", 0.0008, 0.5076, 0.5896], ["Si", 0.1647, 0.8336, 0.5873], ["Si", 0.995, 0.0005, 0.5903], ["Si", 0.16, 0.3341, 0.5922], ["Si", 0.3329, 0.6694, 0.5904], ["Si", 0.3284, 0.1647, 0.5938], ["Si", 0.5031, 0.5106, 0.5927], ["Si", 0.6645, 0.8313, 0.5873], ["Si", 0.4952, 0.9949, 0.5865], ["Si", 0.6662, 0.3255, 0.5896], ["Si", 0.8296, 0.6639, 0.5901], ["Si", 0.8251, 0.1607, 0.5876], ["C", 0.1675, 0.668, 0.5755], ["C", 0.3303, 0.0031, 0.5766], ["C", 0.1648, 0.1685, 0.579], ["C", 0.3305, 0.4994, 0.5791], ["C", 0.4972, 0.8296, 0.5749], ["C", 0.4979, 0.3351, 0.581], ["C", 0.6665, 0.6654, 0.5759], ["C", 0.8315, 0.9986, 0.5756], ["C", 0.6613, 0.1621, 0.5743], ["C", 0.83, 0.4982, 0.577], ["C", 0.996, 0.8331, 0.5772], ["C", 0.9955, 0.3344, 0.578], ["Si", 0.1672, 0.6667, 0.5354], ["Si", 0.3327, 0.0013, 0.5357], ["Si", 0.1669, 0.1674, 0.5369], ["Si", 0.3329, 0.4998, 0.5369], ["Si", 0.4991, 0.8321, 0.535], ["Si", 0.4991, 0.3338, 0.5374], ["Si", 0.6665, 0.6657, 0.5356], ["Si", 0.8332, 0.9996, 0.5353], ["Si", 0.6659, 0.1662, 0.5347], ["Si", 0.8327, 0.4997, 0.536], ["Si", 0.9987, 0.8333, 0.536], ["Si", 0.9997, 0.334, 0.5364], ["C", 0.1667, 0.5, 0.5227], ["C", 0.3333, 0.8333, 0.5227], ["C", 0.1667, 1.0, 0.5227], ["C", 0.3333, 0.3333, 0.5227], ["C", 0.5, 0.6667, 0.5227], ["C", 0.5, 0.1667, 0.5227], ["C", 0.6667, 0.5, 0.5227], ["C", 0.8333, 0.8333, 0.5227], ["C", 0.6667, 1.0, 0.5227], ["C", 0.8333, 0.3333, 0.5227], ["C", 0.0, 0.6667, 0.5227], ["C", 0.0, 0.1667, 0.5227], ["Si", 0.1667, 0.5, 0.4819], ["Si", 0.3333, 0.8333, 0.4819], ["Si", 0.1667, 1.0, 0.4819], ["Si", 0.3333, 0.3333, 0.4819], ["Si", 0.5, 0.6667, 0.4819], ["Si", 0.5, 0.1667, 0.4819], ["Si", 0.6667, 0.5, 0.4819], ["Si", 0.8333, 0.8333, 0.4819], ["Si", 0.6667, 1.0, 0.4819], ["Si", 0.8333, 0.3333, 0.4819], ["Si", 0.0, 0.6667, 0.4819], ["Si", 0.0, 0.1667, 0.4819], ["C", 0.1667, 0.6667, 0.4683], ["C", 0.3333, 0.0, 0.4683], ["C", 0.1667, 0.1667, 0.4683], ["C", 0.3333, 0.5, 0.4683], ["C", 0.5, 0.8333, 0.4683], ["C", 0.5, 0.3333, 0.4683], ["C", 0.6667, 0.6667, 0.4683], ["C", 0.8333, 0.0, 0.4683], ["C", 0.6667, 0.1667, 0.4683], ["C", 0.8333, 0.5, 0.4683], ["C", 0.0, 0.8333, 0.4683], ["C", 0.0, 0.3333, 0.4683], ["Si", 0.1667, 0.6667, 0.4276], ["Si", 0.3333, 0.0, 0.4276], ["Si", 0.1667, 0.1667, 0.4276], ["Si", 0.3333, 0.5, 0.4276], ["Si", 0.5, 0.8333, 0.4276], ["Si", 0.5, 0.3333, 0.4276], ["Si", 0.6667, 0.6667, 0.4276], ["Si", 0.8333, 0.0, 0.4276], ["Si", 0.6667, 0.1667, 0.4276], ["Si", 0.8333, 0.5, 0.4276], ["Si", 0.0, 0.8333, 0.4276], ["Si", 0.0, 0.3333, 0.4276], ["C", 1.0, 0.5, 0.4142], ["C", 0.1667, 0.8333, 0.4142], ["C", 0.0, 0.0, 0.4142], ["C", 0.1667, 0.3333, 0.4142], ["C", 0.3333, 0.6667, 0.4142], ["C", 0.3333, 0.1667, 0.4142], ["C", 0.5, 0.5, 0.4142], ["C", 0.6667, 0.8333, 0.4142], ["C", 0.5, 1.0, 0.4142], ["C", 0.6667, 0.3333, 0.4142], ["C", 0.8333, 0.6667, 0.4142], ["C", 0.8333, 0.1667, 0.4142], ["Si", 1.0, 0.5, 0.3734], ["Si", 0.1667, 0.8333, 0.3734], ["Si", 0.0, 0.0, 0.3734], ["Si", 0.1667, 0.3333, 0.3734], ["Si", 0.3333, 0.6667, 0.3734], ["Si", 0.3333, 0.1667, 0.3734], ["Si", 0.5, 0.5, 0.3734], ["Si", 0.6667, 0.8333, 0.3734], ["Si", 0.5, 1.0, 0.3734], ["Si", 0.6667, 0.3333, 0.3734], ["Si", 0.8333, 0.6667, 0.3734], ["Si", 0.8333, 0.1667, 0.3734], ["C", 0.1667, 0.6667, 0.3598], ["C", 0.3333, 0.0, 0.3598], ["C", 0.1667, 0.1667, 0.3598], ["C", 0.3333, 0.5, 0.3598], ["C", 0.5, 0.8333, 0.3598], ["C", 0.5, 0.3333, 0.3598], ["C", 0.6667, 0.6667, 0.3598], ["C", 0.8333, 0.0, 0.3598], ["C", 0.6667, 0.1667, 0.3598], ["C", 0.8333, 0.5, 0.3598], ["C", 0.0, 0.8333, 0.3598], ["C", 0.0, 0.3333, 0.3598], ["H", 0.1667, 0.6667, 0.3368], ["H", 0.3333, 0.0, 0.3368], ["H", 0.1667, 0.1667, 0.3368], ["H", 0.3333, 0.5, 0.3368], ["H", 0.5, 0.8333, 0.3368], ["H", 0.5, 0.3333, 0.3368], ["H", 0.6667, 0.6667, 0.3368], ["H", 0.8333, 0.0, 0.3368], ["H", 0.6667, 0.1667, 0.3368], ["H", 0.8333, 0.5, 0.3368], ["H", 0.0, 0.8333, 0.3368], ["H", 0.0, 0.3333, 0.3368], ["Si", 0.9995, 0.5022, 0.0003], ["Si", 0.1649, 0.8301, 0.9998], ["Si", 0.0111, 0.0155, 0.9982], ["Si", 0.1831, 0.335, 0.9988], ["Si", 0.3366, 0.67, 0.001], ["Si", 0.3431, 0.1596, 0.0006], ["Si", 0.4989, 0.5052, 0.0019], ["Si", 0.6731, 0.8373, 0.003], ["Si", 0.4923, 0.9896, 0.9997], ["Si", 0.6613, 0.3396, 0.9977], ["Si", 0.8335, 0.6701, 0.9983], ["Si", 0.8326, 0.1682, 0.0063], ["C", 0.1665, 0.6654, 0.0138], ["C", 0.3306, 0.9915, 0.0148], ["C", 0.1762, 0.1685, 0.0135], ["C", 0.3326, 0.5031, 0.0145], ["C", 0.5043, 0.834, 0.0147], ["C", 0.4995, 0.336, 0.0139], ["C", 0.6693, 0.6681, 0.0136], ["C", 0.8408, 0.0066, 0.0142], ["C", 0.6632, 0.168, 0.0106], ["C", 0.8313, 0.5007, 0.0127], ["C", 0.0, 0.8397, 0.0118], ["C", 0.0056, 0.3342, 0.0101], ["Si", 0.1667, 0.667, 0.0544], ["Si", 0.3319, 0.9977, 0.0547], ["Si", 0.1689, 0.1666, 0.0541], ["Si", 0.3327, 0.5, 0.0548], ["Si", 0.5, 0.8332, 0.0549], ["Si", 0.5, 0.334, 0.0543], ["Si", 0.6675, 0.6662, 0.0545], ["Si", 0.8353, 0.0009, 0.0553], ["Si", 0.6653, 0.1671, 0.0542], ["Si", 0.8323, 0.5007, 0.0538], ["Si", 0.0003, 0.8352, 0.0535], ["Si", 0.002, 0.3342, 0.0543], ["C", 0.1667, 0.5, 0.0677], ["C", 0.3333, 0.8333, 0.0677], ["C", 0.1667, 1.0, 0.0677], ["C", 0.3333, 0.3333, 0.0677], ["C", 0.5, 0.6667, 0.0677], ["C", 0.5, 0.1667, 0.0677], ["C", 0.6667, 0.5, 0.0677], ["C", 0.8333, 0.8333, 0.0677], ["C", 0.6667, 1.0, 0.0677], ["C", 0.8333, 0.3333, 0.0677], ["C", 0.0, 0.6667, 0.0677], ["C", 0.0, 0.1667, 0.0677], ["Si", 0.1667, 0.5, 0.1085], ["Si", 0.3333, 0.8333, 0.1085], ["Si", 0.1667, 1.0, 0.1085], ["Si", 0.3333, 0.3333, 0.1085], ["Si", 0.5, 0.6667, 0.1085], ["Si", 0.5, 0.1667, 0.1085], ["Si", 0.6667, 0.5, 0.1085], ["Si", 0.8333, 0.8333, 0.1085], ["Si", 0.6667, 1.0, 0.1085], ["Si", 0.8333, 0.3333, 0.1085], ["Si", 0.0, 0.6667, 0.1085], ["Si", 0.0, 0.1667, 0.1085], ["C", 0.1667, 0.6667, 0.1221], ["C", 0.3333, 0.0, 0.1221], ["C", 0.1667, 0.1667, 0.1221], ["C", 0.3333, 0.5, 0.1221], ["C", 0.5, 0.8333, 0.1221], ["C", 0.5, 0.3333, 0.1221], ["C", 0.6667, 0.6667, 0.1221], ["C", 0.8333, 0.0, 0.1221], ["C", 0.6667, 0.1667, 0.1221], ["C", 0.8333, 0.5, 0.1221], ["C", 0.0, 0.8333, 0.1221], ["C", 0.0, 0.3333, 0.1221], ["Si", 0.1667, 0.6667, 0.1627], ["Si", 0.3333, 0.0, 0.1627], ["Si", 0.1667, 0.1667, 0.1627], ["Si", 0.3333, 0.5, 0.1627], ["Si", 0.5, 0.8333, 0.1627], ["Si", 0.5, 0.3333, 0.1627], ["Si", 0.6667, 0.6667, 0.1627], ["Si", 0.8333, 0.0, 0.1627], ["Si", 0.6667, 0.1667, 0.1627], ["Si", 0.8333, 0.5, 0.1627], ["Si", 0.0, 0.8333, 0.1627], ["Si", 0.0, 0.3333, 0.1627], ["C", 1.0, 0.5, 0.1762], ["C", 0.1667, 0.8333, 0.1762], ["C", 0.0, 0.0, 0.1762], ["C", 0.1667, 0.3333, 0.1762], ["C", 0.3333, 0.6667, 0.1762], ["C", 0.3333, 0.1667, 0.1762], ["C", 0.5, 0.5, 0.1762], ["C", 0.6667, 0.8333, 0.1762], ["C", 0.5, 1.0, 0.1762], ["C", 0.6667, 0.3333, 0.1762], ["C", 0.8333, 0.6667, 0.1762], ["C", 0.8333, 0.1667, 0.1762], ["Si", 1.0, 0.5, 0.217], ["Si", 0.1667, 0.8333, 0.217], ["Si", 0.0, 0.0, 0.217], ["Si", 0.1667, 0.3333, 0.217], ["Si", 0.3333, 0.6667, 0.217], ["Si", 0.3333, 0.1667, 0.217], ["Si", 0.5, 0.5, 0.217], ["Si", 0.6667, 0.8333, 0.217], ["Si", 0.5, 1.0, 0.217], ["Si", 0.6667, 0.3333, 0.217], ["Si", 0.8333, 0.6667, 0.217], ["Si", 0.8333, 0.1667, 0.217], ["C", 0.1667, 0.6667, 0.2306], ["C", 0.3333, 0.0, 0.2306], ["C", 0.1667, 0.1667, 0.2306], ["C", 0.3333, 0.5, 0.2306], ["C", 0.5, 0.8333, 0.2306], ["C", 0.5, 0.3333, 0.2306], ["C", 0.6667, 0.6667, 0.2306], ["C", 0.8333, 0.0, 0.2306], ["C", 0.6667, 0.1667, 0.2306], ["C", 0.8333, 0.5, 0.2306], ["C", 0.0, 0.8333, 0.2306], ["C", 0.0, 0.3333, 0.2306], ["H", 0.1667, 0.6667, 0.2536], ["H", 0.3333, 0.0, 0.2536], ["H", 0.1667, 0.1667, 0.2536], ["H", 0.3333, 0.5, 0.2536], ["H", 0.5, 0.8333, 0.2536], ["H", 0.5, 0.3333, 0.2536], ["H", 0.6667, 0.6667, 0.2536], ["H", 0.8333, 0.0, 0.2536], ["H", 0.6667, 0.1667, 0.2536], ["H", 0.8333, 0.5, 0.2536], ["H", 0.0, 0.8333, 0.2536], ["H", 0.0, 0.3333, 0.2536], ["O", 0.5822, 0.9075, 0.8441], ["O", 0.0147, 0.8346, 0.9224], ["N", 0.6217, 0.7372, 0.6709], ["B", 0.8878, 0.8215, 0.7649], ["B", 0.192, 0.4948, 0.701], ["N", 0.3879, 0.1427, 0.9661], ["B", 0.5252, 0.9247, 0.8195], ["N", 0.2329, 0.4993, 0.6701], ["N", 0.3134, 0.1414, 0.7197], ["B", 0.12, 0.6983, 0.6374], ["B", 0.851, 0.2342, 0.6777], ["O", 0.8239, 0.6639, 0.6258], ["O", 0.6251, 0.0164, 0.7997], ["N", 0.7497, 0.4771, 0.7626], ["N", 0.246, 0.3966, 0.8028], ["O", 0.1646, 0.8245, 0.623], ["N", 0.702, 0.8147, 0.8725], ["B", 0.2882, 0.6497, 0.8614], ["B", 0.1414, 0.6948, 0.6949], ["B", 0.4934, 0.274, 0.9502], ["B", 0.3446, 0.3167, 0.8569], ["B", 0.1163, 0.3884, 0.6525], ["O", 0.9578, 0.0204, 0.7241], ["O", 0.6352, 0.3469, 0.9626], ["O", 0.1799, 0.8749, 0.7971], ["B", 0.391, 0.1206, 0.8515], ["B", 0.3103, 0.9336, 0.8109], ["O", 0.4317, 0.3379, 0.9338], ["B", 0.0751, 0.1235, 0.8472], ["B", 0.0724, 0.5472, 0.8886], ["B", 0.4507, 0.1926, 0.7993], ["B", 0.085, 0.1409, 0.8885], ["O", 0.2514, 0.5739, 0.8363], ["B", 0.9315, 0.4596, 0.6498], ["N", 0.5006, 0.1281, 0.9212], ["B", 0.5542, 0.8138, 0.6839], ["B", 0.7224, 0.1906, 0.6366], ["B", 0.3664, 0.0654, 0.7064], ["B", 0.2624, 0.6302, 0.6547], ["B", 0.2979, 0.4786, 0.8284], ["B", 0.4947, 0.9051, 0.7278], ["N", 0.0958, 0.9583, 0.6655], ["B", 0.4569, 0.8193, 0.9529], ["B", 0.3724, 0.0404, 0.9018], ["B", 0.3471, 0.1701, 0.7476], ["B", 0.6435, 0.1914, 0.9139], ["O", 0.1606, 0.6996, 0.7626], ["B", 0.9383, 0.9961, 0.8049], ["O", 0.5256, 0.5585, 0.6279], ["O", 0.7103, 0.8582, 0.9692], ["O", 0.361, 0.6894, 0.9657], ["N", 0.9597, 0.7401, 0.7702], ["B", 0.906, 0.0567, 0.7008], ["N", 0.7264, 0.1263, 0.7532], ["N", 0.8155, 0.485, 0.6608], ["B", 0.5936, 0.6965, 0.6399], ["B", 0.9068, 0.3758, 0.9019], ["O", 0.5426, 0.3238, 0.6622], ["O", 0.9813, 0.0091, 0.6253], ["O", 0.0647, 0.2203, 0.758], ["B", 0.8193, 0.6253, 0.7593], ["B", 0.8792, 0.766, 0.9364], ["O", 0.1451, 0.3383, 0.6279], ["N", 0.0544, 0.1272, 0.8166], ["O", 0.0269, 0.0624, 0.9627], ["O", 0.7137, 0.1765, 0.6667], ["N", 0.0248, 0.5533, 0.6262], ["O", 0.1829, 0.6636, 0.8761], ["N", 0.1333, 0.7914, 0.9631], ["B", 0.6153, 0.0169, 0.7705], ["B", 0.8299, 0.6268, 0.6542], ["O", 0.3787, 0.8553, 0.8146], ["O", 0.6013, 0.2958, 0.8026], ["N", 0.9703, 0.0307, 0.8687], ["O", 0.074, 0.7714, 0.7019], ["N", 0.2212, 0.324, 0.9622], ["B", 0.9857, 0.9884, 0.6538], ["O", 0.5489, 0.8173, 0.932], ["O", 0.3832, 0.4537, 0.8478], ["O", 0.4815, 0.5149, 0.9672], ["B", 0.1132, 0.1905, 0.9466], ["N", 0.0596, 0.412, 0.8992], ["O", 0.0911, 0.4532, 0.7572], ["N", 0.3839, 0.1943, 0.7741], ["N", 0.7778, 0.2537, 0.9078], ["O", 0.7657, 0.7184, 0.7506], ["B", 0.1389, 0.8635, 0.9367], ["N", 0.4283, 0.6946, 0.8745], ["B", 0.6814, 0.7284, 0.8977], ["N", 0.8729, 0.9769, 0.6739], ["N", 0.3507, 0.7003, 0.6281], ["B", 0.9932, 0.6559, 0.9614], ["B", 0.438, 0.9628, 0.6809], ["B", 0.7926, 0.156, 0.7294], ["B", 0.4265, 0.5818, 0.8925], ["B", 0.5653, 0.8021, 0.863], ["N", 0.7638, 0.7845, 0.9244], ["O", 0.2772, 0.9537, 0.9263], ["N", 0.1667, 0.6039, 0.7143], ["N", 0.679, 0.2881, 0.6253], ["O", 0.9899, 0.5261, 0.9652], ["N", 0.86, 0.7385, 0.6755], ["N", 0.4656, 0.9526, 0.9634], ["O", 0.7945, 0.1355, 0.6223], ["B", 0.3744, 0.3972, 0.9523], ["B", 0.986, 0.0747, 0.7521], ["O", 0.1731, 0.3779, 0.7168], ["N", 0.3706, 0.0544, 0.6719], ["N", 0.9286, 0.9678, 0.7742], ["B", 0.6741, 0.386, 0.7822], ["N", 0.8702, 0.1732, 0.7043], ["B", 0.8376, 0.9169, 0.8579], ["B", 0.6721, 0.8166, 0.9415], ["B", 0.6763, 0.368, 0.651], ["N", 0.435, 0.9754, 0.7109], ["N", 0.8639, 0.672, 0.9609], ["N", 0.8349, 0.8934, 0.8258], ["N", 0.1832, 0.7008, 0.6653], ["N", 0.3196, 0.1414, 0.6319], ["B", 0.4477, 0.8503, 0.6368], ["B", 0.1505, 0.2621, 0.8044], ["B", 0.7801, 0.815, 0.6751], ["O", 0.5574, 0.8356, 0.7132], ["O", 0.5572, 0.5975, 0.9004], ["B", 0.7079, 0.7746, 0.8157], ["O", 0.6544, 0.8179, 0.6225], ["O", 0.9313, 0.5162, 0.8935], ["O", 0.4963, 0.906, 0.7571], ["N", 0.3833, 0.083, 0.8212], ["B", 0.017, 0.8265, 0.6825], ["O", 0.4905, 0.9745, 0.6216], ["B", 0.4303, 0.1916, 0.6539], ["B", 0.1113, 0.3513, 0.7439], ["B", 0.1604, 0.3686, 0.9067], ["O", 0.3063, 0.4664, 0.905], ["B", 0.1354, 0.5874, 0.7456], ["N", 0.9645, 0.3527, 0.6611], ["B", 0.4157, 0.0418, 0.9483], ["B", 0.24, 0.027, 0.6541], ["N", 0.1044, 0.2106, 0.9161], ["N", 0.1924, 0.218, 0.8652], ["B", 0.1011, 0.7681, 0.7775], ["N", 0.4833, 0.8743, 0.6669], ["O", 0.4406, 0.2711, 0.8555], ["O", 0.5949, 0.6736, 0.8069], ["N", 0.3439, 0.0221, 0.8739]]}, "structure_after_r2scan": {"lattice_angstrom": [[9.228, 5.328, 0.0], [-9.228, 5.328, 0.0], [0.0, 0.0, 46.418]], "sites_fractional": [["Si", 0.0017, 0.5071, 0.5901], ["Si", 0.1647, 0.8325, 0.5879], ["Si", 0.9965, 0.9999, 0.5909], ["Si", 0.1611, 0.3332, 0.5926], ["Si", 0.3337, 0.6688, 0.5907], ["Si", 0.3301, 0.1645, 0.5943], ["Si", 0.5036, 0.5097, 0.5928], ["Si", 0.6654, 0.8309, 0.5876], ["Si", 0.4962, 0.9944, 0.5871], ["Si", 0.6681, 0.3254, 0.5902], ["Si", 0.8292, 0.6626, 0.5903], ["Si", 0.8264, 0.1602, 0.588], ["C", 0.1682, 0.6678, 0.5756], ["C", 0.3309, 0.0021, 0.5768], ["C", 0.1658, 0.1678, 0.5791], ["C", 0.331, 0.4986, 0.5789], ["C", 0.4983, 0.8297, 0.5749], ["C", 0.4995, 0.3349, 0.581], ["C", 0.6668, 0.665, 0.5757], ["C", 0.8329, 0.998, 0.5758], ["C", 0.6621, 0.1616, 0.5745], ["C", 0.8311, 0.4979, 0.5769], ["C", 0.9963, 0.8323, 0.5773], ["C", 0.9966, 0.3338, 0.578], ["Si", 0.1673, 0.6666, 0.5356], ["Si", 0.3328, 0.0011, 0.5361], ["Si", 0.167, 0.1672, 0.5372], ["Si", 0.333, 0.4997, 0.5371], ["Si", 0.4993, 0.8321, 0.5353], ["Si", 0.4994, 0.3338, 0.5377], ["Si", 0.6665, 0.6657, 0.5358], ["Si", 0.8334, 0.9994, 0.5356], ["Si", 0.6658, 0.1659, 0.5351], ["Si", 0.8328, 0.4995, 0.5362], ["Si", 0.9987, 0.8331, 0.5363], ["Si", 0.9997, 0.3338, 0.5366], ["C", 0.1667, 0.5, 0.5227], ["C", 0.3333, 0.8333, 0.5227], ["C", 0.1667, 1.0, 0.5227], ["C", 0.3333, 0.3333, 0.5227], ["C", 0.5, 0.6667, 0.5227], ["C", 0.5, 0.1667, 0.5227], ["C", 0.6667, 0.5, 0.5227], ["C", 0.8333, 0.8333, 0.5227], ["C", 0.6667, 1.0, 0.5227], ["C", 0.8333, 0.3333, 0.5227], ["C", 0.0, 0.6667, 0.5227], ["C", 0.0, 0.1667, 0.5227], ["Si", 0.1667, 0.5, 0.4819], ["Si", 0.3333, 0.8333, 0.4819], ["Si", 0.1667, 1.0, 0.4819], ["Si", 0.3333, 0.3333, 0.4819], ["Si", 0.5, 0.6667, 0.4819], ["Si", 0.5, 0.1667, 0.4819], ["Si", 0.6667, 0.5, 0.4819], ["Si", 0.8333, 0.8333, 0.4819], ["Si", 0.6667, 1.0, 0.4819], ["Si", 0.8333, 0.3333, 0.4819], ["Si", 0.0, 0.6667, 0.4819], ["Si", 0.0, 0.1667, 0.4819], ["C", 0.1667, 0.6667, 0.4683], ["C", 0.3333, 0.0, 0.4683], ["C", 0.1667, 0.1667, 0.4683], ["C", 0.3333, 0.5, 0.4683], ["C", 0.5, 0.8333, 0.4683], ["C", 0.5, 0.3333, 0.4683], ["C", 0.6667, 0.6667, 0.4683], ["C", 0.8333, 0.0, 0.4683], ["C", 0.6667, 0.1667, 0.4683], ["C", 0.8333, 0.5, 0.4683], ["C", 0.0, 0.8333, 0.4683], ["C", 0.0, 0.3333, 0.4683], ["Si", 0.1667, 0.6667, 0.4276], ["Si", 0.3333, 0.0, 0.4276], ["Si", 0.1667, 0.1667, 0.4276], ["Si", 0.3333, 0.5, 0.4276], ["Si", 0.5, 0.8333, 0.4276], ["Si", 0.5, 0.3333, 0.4276], ["Si", 0.6667, 0.6667, 0.4276], ["Si", 0.8333, 0.0, 0.4276], ["Si", 0.6667, 0.1667, 0.4276], ["Si", 0.8333, 0.5, 0.4276], ["Si", 0.0, 0.8333, 0.4276], ["Si", 0.0, 0.3333, 0.4276], ["C", 1.0, 0.5, 0.4142], ["C", 0.1667, 0.8333, 0.4142], ["C", 0.0, 0.0, 0.4142], ["C", 0.1667, 0.3333, 0.4142], ["C", 0.3333, 0.6667, 0.4142], ["C", 0.3333, 0.1667, 0.4142], ["C", 0.5, 0.5, 0.4142], ["C", 0.6667, 0.8333, 0.4142], ["C", 0.5, 1.0, 0.4142], ["C", 0.6667, 0.3333, 0.4142], ["C", 0.8333, 0.6667, 0.4142], ["C", 0.8333, 0.1667, 0.4142], ["Si", 1.0, 0.5, 0.3734], ["Si", 0.1667, 0.8333, 0.3734], ["Si", 0.0, 0.0, 0.3734], ["Si", 0.1667, 0.3333, 0.3734], ["Si", 0.3333, 0.6667, 0.3734], ["Si", 0.3333, 0.1667, 0.3734], ["Si", 0.5, 0.5, 0.3734], ["Si", 0.6667, 0.8333, 0.3734], ["Si", 0.5, 1.0, 0.3734], ["Si", 0.6667, 0.3333, 0.3734], ["Si", 0.8333, 0.6667, 0.3734], ["Si", 0.8333, 0.1667, 0.3734], ["C", 0.1667, 0.6667, 0.3598], ["C", 0.3333, 0.0, 0.3598], ["C", 0.1667, 0.1667, 0.3598], ["C", 0.3333, 0.5, 0.3598], ["C", 0.5, 0.8333, 0.3598], ["C", 0.5, 0.3333, 0.3598], ["C", 0.6667, 0.6667, 0.3598], ["C", 0.8333, 0.0, 0.3598], ["C", 0.6667, 0.1667, 0.3598], ["C", 0.8333, 0.5, 0.3598], ["C", 0.0, 0.8333, 0.3598], ["C", 0.0, 0.3333, 0.3598], ["H", 0.1667, 0.6667, 0.3368], ["H", 0.3333, 0.0, 0.3368], ["H", 0.1667, 0.1667, 0.3368], ["H", 0.3333, 0.5, 0.3368], ["H", 0.5, 0.8333, 0.3368], ["H", 0.5, 0.3333, 0.3368], ["H", 0.6667, 0.6667, 0.3368], ["H", 0.8333, 0.0, 0.3368], ["H", 0.6667, 0.1667, 0.3368], ["H", 0.8333, 0.5, 0.3368], ["H", 0.0, 0.8333, 0.3368], ["H", 0.0, 0.3333, 0.3368], ["Si", 0.9995, 0.5022, 1.0], ["Si", 0.1667, 0.8312, 0.9994], ["Si", 0.0105, 0.0146, 0.9982], ["Si", 0.1834, 0.334, 0.9985], ["Si", 0.3369, 0.6694, 0.0006], ["Si", 0.342, 0.1601, 0.0005], ["Si", 0.4991, 0.504, 0.0011], ["Si", 0.6734, 0.8364, 0.0026], ["Si", 0.493, 0.9903, 0.9996], ["Si", 0.6601, 0.3383, 0.9971], ["Si", 0.8342, 0.67, 0.9977], ["Si", 0.8327, 0.1675, 0.0058], ["C", 0.1673, 0.6654, 0.0137], ["C", 0.3311, 0.9918, 0.015], ["C", 0.1749, 0.1678, 0.014], ["C", 0.3334, 0.503, 0.0144], ["C", 0.5049, 0.8336, 0.0146], ["C", 0.4995, 0.3361, 0.014], ["C", 0.6695, 0.6672, 0.0135], ["C", 0.8401, 0.0059, 0.0145], ["C", 0.6634, 0.1676, 0.0109], ["C", 0.8312, 0.5, 0.0126], ["C", 0.0006, 0.8393, 0.012], ["C", 0.0057, 0.3342, 0.0102], ["Si", 0.1669, 0.667, 0.0541], ["Si", 0.3316, 0.9974, 0.0545], ["Si", 0.1687, 0.1664, 0.054], ["Si", 0.3329, 0.4999, 0.0544], ["Si", 0.5001, 0.833, 0.0546], ["Si", 0.4999, 0.3342, 0.054], ["Si", 0.6674, 0.6658, 0.0542], ["Si", 0.835, 0.0008, 0.0551], ["Si", 0.6652, 0.1668, 0.054], ["Si", 0.832, 0.5005, 0.0534], ["Si", 0.0005, 0.8353, 0.0532], ["Si", 0.0018, 0.3339, 0.0541], ["C", 0.1667, 0.5, 0.0677], ["C", 0.3333, 0.8333, 0.0677], ["C", 0.1667, 1.0, 0.0677], ["C", 0.3333, 0.3333, 0.0677], ["C", 0.5, 0.6667, 0.0677], ["C", 0.5, 0.1667, 0.0677], ["C", 0.6667, 0.5, 0.0677], ["C", 0.8333, 0.8333, 0.0677], ["C", 0.6667, 1.0, 0.0677], ["C", 0.8333, 0.3333, 0.0677], ["C", 0.0, 0.6667, 0.0677], ["C", 0.0, 0.1667, 0.0677], ["Si", 0.1667, 0.5, 0.1085], ["Si", 0.3333, 0.8333, 0.1085], ["Si", 0.1667, 1.0, 0.1085], ["Si", 0.3333, 0.3333, 0.1085], ["Si", 0.5, 0.6667, 0.1085], ["Si", 0.5, 0.1667, 0.1085], ["Si", 0.6667, 0.5, 0.1085], ["Si", 0.8333, 0.8333, 0.1085], ["Si", 0.6667, 1.0, 0.1085], ["Si", 0.8333, 0.3333, 0.1085], ["Si", 0.0, 0.6667, 0.1085], ["Si", 0.0, 0.1667, 0.1085], ["C", 0.1667, 0.6667, 0.1221], ["C", 0.3333, 0.0, 0.1221], ["C", 0.1667, 0.1667, 0.1221], ["C", 0.3333, 0.5, 0.1221], ["C", 0.5, 0.8333, 0.1221], ["C", 0.5, 0.3333, 0.1221], ["C", 0.6667, 0.6667, 0.1221], ["C", 0.8333, 0.0, 0.1221], ["C", 0.6667, 0.1667, 0.1221], ["C", 0.8333, 0.5, 0.1221], ["C", 0.0, 0.8333, 0.1221], ["C", 0.0, 0.3333, 0.1221], ["Si", 0.1667, 0.6667, 0.1627], ["Si", 0.3333, 0.0, 0.1627], ["Si", 0.1667, 0.1667, 0.1627], ["Si", 0.3333, 0.5, 0.1627], ["Si", 0.5, 0.8333, 0.1627], ["Si", 0.5, 0.3333, 0.1627], ["Si", 0.6667, 0.6667, 0.1627], ["Si", 0.8333, 0.0, 0.1627], ["Si", 0.6667, 0.1667, 0.1627], ["Si", 0.8333, 0.5, 0.1627], ["Si", 0.0, 0.8333, 0.1627], ["Si", 0.0, 0.3333, 0.1627], ["C", 1.0, 0.5, 0.1762], ["C", 0.1667, 0.8333, 0.1762], ["C", 0.0, 0.0, 0.1762], ["C", 0.1667, 0.3333, 0.1762], ["C", 0.3333, 0.6667, 0.1762], ["C", 0.3333, 0.1667, 0.1762], ["C", 0.5, 0.5, 0.1762], ["C", 0.6667, 0.8333, 0.1762], ["C", 0.5, 1.0, 0.1762], ["C", 0.6667, 0.3333, 0.1762], ["C", 0.8333, 0.6667, 0.1762], ["C", 0.8333, 0.1667, 0.1762], ["Si", 1.0, 0.5, 0.217], ["Si", 0.1667, 0.8333, 0.217], ["Si", 0.0, 0.0, 0.217], ["Si", 0.1667, 0.3333, 0.217], ["Si", 0.3333, 0.6667, 0.217], ["Si", 0.3333, 0.1667, 0.217], ["Si", 0.5, 0.5, 0.217], ["Si", 0.6667, 0.8333, 0.217], ["Si", 0.5, 1.0, 0.217], ["Si", 0.6667, 0.3333, 0.217], ["Si", 0.8333, 0.6667, 0.217], ["Si", 0.8333, 0.1667, 0.217], ["C", 0.1667, 0.6667, 0.2306], ["C", 0.3333, 0.0, 0.2306], ["C", 0.1667, 0.1667, 0.2306], ["C", 0.3333, 0.5, 0.2306], ["C", 0.5, 0.8333, 0.2306], ["C", 0.5, 0.3333, 0.2306], ["C", 0.6667, 0.6667, 0.2306], ["C", 0.8333, 0.0, 0.2306], ["C", 0.6667, 0.1667, 0.2306], ["C", 0.8333, 0.5, 0.2306], ["C", 0.0, 0.8333, 0.2306], ["C", 0.0, 0.3333, 0.2306], ["H", 0.1667, 0.6667, 0.2536], ["H", 0.3333, 0.0, 0.2536], ["H", 0.1667, 0.1667, 0.2536], ["H", 0.3333, 0.5, 0.2536], ["H", 0.5, 0.8333, 0.2536], ["H", 0.5, 0.3333, 0.2536], ["H", 0.6667, 0.6667, 0.2536], ["H", 0.8333, 0.0, 0.2536], ["H", 0.6667, 0.1667, 0.2536], ["H", 0.8333, 0.5, 0.2536], ["H", 0.0, 0.8333, 0.2536], ["H", 0.0, 0.3333, 0.2536], ["O", 0.5804, 0.9077, 0.8443], ["O", 0.0208, 0.8372, 0.922], ["N", 0.6299, 0.7372, 0.6708], ["B", 0.8892, 0.8217, 0.7647], ["B", 0.1967, 0.4948, 0.7014], ["N", 0.3866, 0.1399, 0.9668], ["B", 0.5214, 0.9277, 0.8202], ["N", 0.2364, 0.498, 0.6704], ["N", 0.3271, 0.145, 0.7196], ["B", 0.1253, 0.6973, 0.6377], ["B", 0.8546, 0.2322, 0.6784], ["O", 0.8168, 0.6547, 0.6256], ["O", 0.6204, 0.0216, 0.8005], ["N", 0.7314, 0.4751, 0.7591], ["N", 0.2486, 0.3975, 0.8065], ["O", 0.1636, 0.8226, 0.6233], ["N", 0.7021, 0.8158, 0.8724], ["B", 0.2888, 0.6557, 0.8635], ["B", 0.148, 0.6957, 0.6951], ["B", 0.4922, 0.262, 0.9474], ["B", 0.344, 0.3208, 0.8579], ["B", 0.1208, 0.3863, 0.653], ["O", 0.966, 0.023, 0.7244], ["O", 0.6354, 0.3432, 0.9626], ["O", 0.1715, 0.8693, 0.7978], ["B", 0.3957, 0.1284, 0.8511], ["B", 0.3023, 0.9334, 0.8115], ["O", 0.4285, 0.3331, 0.9335], ["B", 0.0771, 0.1236, 0.8478], ["B", 0.0752, 0.5502, 0.8915], ["B", 0.422, 0.1905, 0.7984], ["B", 0.0841, 0.1418, 0.8885], ["O", 0.2508, 0.5798, 0.8385], ["B", 0.9378, 0.4584, 0.6504], ["N", 0.5079, 0.1492, 0.9238], ["B", 0.5615, 0.813, 0.6841], ["B", 0.7264, 0.1909, 0.637], ["B", 0.3806, 0.0696, 0.707], ["B", 0.2678, 0.6294, 0.6553], ["B", 0.2981, 0.4844, 0.8311], ["B", 0.5074, 0.9083, 0.7281], ["N", 0.1064, 0.9655, 0.6666], ["B", 0.4582, 0.818, 0.9527], ["B", 0.3842, 0.057, 0.9026], ["B", 0.3346, 0.1692, 0.748], ["B", 0.6543, 0.2039, 0.9181], ["O", 0.156, 0.6992, 0.7623], ["B", 0.9438, 0.9957, 0.8054], ["O", 0.5259, 0.5565, 0.6278], ["O", 0.7165, 0.8582, 0.9692], ["O", 0.361, 0.6882, 0.9656], ["N", 0.9497, 0.7307, 0.7715], ["B", 0.9112, 0.0577, 0.7017], ["N", 0.7305, 0.1298, 0.7542], ["N", 0.8222, 0.4847, 0.6609], ["B", 0.5977, 0.6946, 0.6401], ["B", 0.9159, 0.3796, 0.9065], ["O", 0.5488, 0.3268, 0.6626], ["O", 0.9886, 0.0078, 0.6257], ["O", 0.0688, 0.2218, 0.7585], ["B", 0.8115, 0.6244, 0.758], ["B", 0.8837, 0.7684, 0.9358], ["O", 0.1489, 0.3371, 0.6279], ["N", 0.059, 0.1264, 0.8173], ["O", 0.026, 0.0613, 0.9634], ["O", 0.718, 0.1768, 0.667], ["N", 0.0299, 0.5521, 0.6266], ["O", 0.1818, 0.667, 0.8785], ["N", 0.137, 0.793, 0.9626], ["B", 0.6175, 0.0196, 0.7714], ["B", 0.8353, 0.6252, 0.654], ["O", 0.3747, 0.8595, 0.816], ["O", 0.5731, 0.2949, 0.7986], ["N", 0.9701, 0.0308, 0.8691], ["O", 0.0816, 0.7738, 0.7021], ["N", 0.2223, 0.3225, 0.9624], ["B", 0.9941, 0.9905, 0.6546], ["O", 0.5533, 0.8182, 0.9327], ["O", 0.3819, 0.4616, 0.8515], ["O", 0.4832, 0.5138, 0.9667], ["B", 0.1134, 0.1898, 0.9467], ["N", 0.0644, 0.4136, 0.9006], ["O", 0.1019, 0.4569, 0.7578], ["N", 0.3371, 0.1875, 0.7754], ["N", 0.7898, 0.2562, 0.9149], ["O", 0.7721, 0.7276, 0.7478], ["B", 0.1449, 0.8666, 0.9362], ["N", 0.4291, 0.7, 0.8765], ["B", 0.6839, 0.7294, 0.8971], ["N", 0.8806, 0.9786, 0.6744], ["N", 0.3526, 0.6993, 0.6281], ["B", 0.9964, 0.6574, 0.9606], ["B", 0.4477, 0.9643, 0.681], ["B", 0.7956, 0.1576, 0.7303], ["B", 0.4286, 0.5821, 0.8925], ["B", 0.5645, 0.8037, 0.8636], ["N", 0.7676, 0.7854, 0.9241], ["O", 0.2857, 0.9601, 0.9266], ["N", 0.1742, 0.6058, 0.7145], ["N", 0.683, 0.2885, 0.6258], ["O", 0.9932, 0.5281, 0.9652], ["N", 0.8717, 0.7429, 0.6737], ["N", 0.4649, 0.9504, 0.9635], ["O", 0.796, 0.1335, 0.6225], ["B", 0.3752, 0.3964, 0.9514], ["B", 0.9925, 0.0759, 0.7527], ["O", 0.1761, 0.3767, 0.7169], ["N", 0.3811, 0.0574, 0.6719], ["N", 0.9348, 0.9682, 0.7746], ["B", 0.6494, 0.3865, 0.7786], ["N", 0.8725, 0.1721, 0.705], ["B", 0.8378, 0.9179, 0.8578], ["B", 0.6765, 0.8165, 0.9413], ["B", 0.682, 0.369, 0.6516], ["N", 0.4477, 0.979, 0.7109], ["N", 0.8683, 0.6751, 0.9606], ["N", 0.8376, 0.894, 0.8259], ["N", 0.1877, 0.6998, 0.6655], ["N", 0.3265, 0.1443, 0.6323], ["B", 0.4508, 0.8484, 0.6372], ["B", 0.1578, 0.2619, 0.8055], ["B", 0.7889, 0.817, 0.6746], ["O", 0.5704, 0.8395, 0.7131], ["O", 0.5603, 0.599, 0.9004], ["B", 0.7101, 0.7763, 0.8157], ["O", 0.6558, 0.8161, 0.6225], ["O", 0.9365, 0.52, 0.8996], ["O", 0.5039, 0.9055, 0.7572], ["N", 0.372, 0.0839, 0.8212], ["B", 0.0265, 0.8306, 0.6832], ["O", 0.4923, 0.9735, 0.622], ["B", 0.4393, 0.1942, 0.6541], ["B", 0.117, 0.352, 0.7444], ["B", 0.1653, 0.3697, 0.9075], ["O", 0.3113, 0.4679, 0.9069], ["B", 0.1418, 0.5898, 0.7459], ["N", 0.9685, 0.3495, 0.6615], ["B", 0.4119, 0.0384, 0.9492], ["B", 0.2483, 0.0309, 0.6551], ["N", 0.1047, 0.2105, 0.9167], ["N", 0.1934, 0.2187, 0.8662], ["B", 0.0933, 0.7627, 0.7781], ["N", 0.4883, 0.8716, 0.667], ["O", 0.4411, 0.2777, 0.8544], ["O", 0.597, 0.6764, 0.8066], ["N", 0.3606, 0.0378, 0.8749]]}, "definitions": "The barrier for holes is the channel's valence edge less the insulator's, and that for electrons is the insulator's conduction edge less the channel's. By our own rule, the glass's valence edge passes over one filled level for every 20 anions, which in oxides usually puts it 0.2 to 0.7 eV under the highest, and with nitrogen can put it further. Its conduction edge passes over up to as many empty levels that are spread over fewer than ten atoms.", "run_times": ["r²SCAN and HSE06 on the channel's crystal (8 atoms): 8 s on 16 vCPUs (Intel Xeon).", "melt, quench and vibrations of the glass with PET-MAD, 6 runs (143 atoms): 3,389 to 4,560 s each on 4 vCPUs (AMD EPYC).", "r²SCAN relaxation of the glass in the DFT code, 6 runs (143 atoms): 222 to 706 s each on 16 vCPUs (AMD EPYC).", "levels of the glass in the DFT code, once with HSE06 and twice with dielectric-dependent PBE0, 6 runs (143 atoms): 237 to 457 s each on 16 vCPUs (AMD EPYC, Intel Xeon).", "melt and quench of the insulator on the channel with PET-MAD, 10 runs (314 atoms): 1,373 to 3,285 s each on 16 vCPUs (AMD EPYC).", "r²SCAN relaxation of the stack in the DFT code, 10 runs (410 atoms): 186 to 609 s each on 16 vCPUs (Intel Xeon)."]}